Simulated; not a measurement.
{"formula": "Ca3NiCu2", "space_group": "Pnma", "property": "electric field gradients and quadrupole couplings", "method": {"name": "r²SCAN", "program": "our DFT code", "known_error": "In our tests on 74 crystals, 83 quadrupole couplings of various elements lay typically 10% from the measured ones, and within 25% four times in five, though small ones can be far off."}, "notes": ["The gradients are for atoms at rest. Vzz is the tensor's principal value of largest size. A coupling is the size of eQVzz/h, for the isotope's tabulated quadrupole moment Q (Stone, IAEA, INDC(NDS)-0833, 2021). A site's number counts its element's sites in the structure's order.", "The gradient at Ni is less sure than the known error says. In our repeats of gradients over 0.3 × 10²¹ V/m² that passed our other checks, our DFT code's and VASP's sizes differed by over a quarter at 17 of 48 sites of Ni and 12 of 44 of Ir, against 4% of all others."], "caution": "Some of these results are doubtful; see the notes after them.", "structure": {"cell": {"a": 11.619, "b": 4.074, "c": 11.806}, "sites": [["Ca", "4c", 0.0584, 0.25, 0.1261], ["Ca", "4c", 0.2125, 0.25, 0.8001], ["Ca", "4c", 0.3854, 0.25, 0.0543], ["Ni", "4c", 0.125, 0.25, 0.3696], ["Cu", "4c", 0.2942, 0.25, 0.4855], ["Cu", "4c", 0.467, 0.25, 0.8157]], "relaxed_in": "r²SCAN", "starting_structure": "a calculated one from the Alexandria database"}, "values": {"sites": {"Ca1": {"Vzz_1e21_V_per_m2": -1.72, "asymmetry": 0.32, "isotope": "43Ca", "quadrupole_coupling_size_MHz": 1.7, "highest_NQR_line_MHz": 0.361}, "Ca2": {"Vzz_1e21_V_per_m2": 1.71, "asymmetry": 0.72, "isotope": "43Ca", "quadrupole_coupling_size_MHz": 1.69, "highest_NQR_line_MHz": 0.342}, "Ca3": {"Vzz_1e21_V_per_m2": 2.34, "asymmetry": 0.57, "isotope": "43Ca", "quadrupole_coupling_size_MHz": 2.31, "highest_NQR_line_MHz": 0.477}, "Ni": {"Vzz_1e21_V_per_m2": 1.78, "asymmetry": 0.2, "isotope": "61Ni", "quadrupole_coupling_size_MHz": 6.96, "highest_NQR_line_MHz": 3.5}, "Cu1": {"Vzz_1e21_V_per_m2": -3.7, "asymmetry": 0.56, "Vzz_axis": "towards a neighbouring Ni", "isotope": "63Cu", "quadrupole_coupling_size_MHz": 19.7, "highest_NQR_line_MHz": 10.3}, "Cu2": {"Vzz_1e21_V_per_m2": -3.07, "asymmetry": 0.9, "Vzz_axis": "along b", "isotope": "63Cu", "quadrupole_coupling_size_MHz": 16.4, "highest_NQR_line_MHz": 9.23}}}, "ground_state": {"method": "r²SCAN", "program": "our DFT code", "energy_above_hull_meV_per_atom": 26, "magnetic_order": "none"}, "notes_on_the_results": {"notes": ["By Löwdin's projections, Cu1's d orbitals hold 9.79 electrons, and dxy + dx²−y² − (dxz + dyz)/2 − dz² is +0.02, with z along the axis of Vzz; Cu2's d orbitals hold 9.77 electrons, and dxy + dx²−y² − (dxz + dyz)/2 − dz² is +0.02, with z along the axis of Vzz. These counts move charge from anions to cations, so they compare only between sites with like neighbours, and to about 0.03 electron. A positive imbalance makes Vzz more positive, but uneven p orbitals, which aren't counted, often outweigh it.", "At Ca1, Ca2, Ca3 and Ni, a coarser mesh of k-points may change the gradient by up to a quarter, or by 0.04 × 10²¹ V/m² where it is small.", "Where the asymmetry is near 1, Vzz's sign and axis say little."]}, "run_times": {"this_property": ["Our DFT code, r²SCAN single point with electric field gradients, 2 runs (24 atoms): 56 s (162 k-points) and 1.7 min (352 k-points) on 16 vCPUs (Intel Xeon).", "Our DFT code, r²SCAN single point (24 atoms, 162 k-points): 77 s on 16 vCPUs (Intel Xeon).", "Together these used 62 vCPU-minutes."]}}